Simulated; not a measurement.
{"formula": "CaCrO4", "space_group": "I4_1/amd", "property": "point defect", "of": {"defect": "F on O's site"}, "method": {"name": "HSE06 supercell at one k-point, with the atoms held where r²SCAN left them after a search in PBEsol, and corrected for its size", "program": "VASP 6.6.1, with our DFT code for the band gap and the permittivities, and pydefect 0.10.1 for the correction"}, "notes": ["Charges from +1 to −3 were calculated, in a supercell of 48 atoms whose images lie 9.6 Å apart. There, at one mean-value k-point, away from Γ, VASP relaxed 18 defect structures with PBEsol, and then, with r²SCAN, the best at each charge that the defect held. A relaxation stops, often at its first step in the second functional, once it is predicted to gain under 4 meV more in the first or 8 meV in the second, and that gain is counted. One that runs out of steps may have up to 50 meV left. The size correction (after Kumagai and Oba) uses a static permittivity of 7.0 to 9.9 by axis.", "Only the nearest neighbours are listed, so longer bonds may be left out.", "In such a compound of Cr, HSE06's gap may be too wide as well as too narrow, and the levels' depths err with it.", "The remaining notes are on the crystal's structure and ground state.", "In a chromate or an alkali metal's vanadate, the gap in r²SCAN can be too wide, as four were by 15 to 23% in our tests."], "caution": "Some of these results are doubtful; see the notes after them.", "values": {"host_band_gap_eV": 3.69, "stable_charges": [1, 0], "transition_levels": [{"charges": "+1/0", "above_valence_band_eV": 1.95, "below_conduction_band_eV": 1.74}]}, "structure": {"origin_choice": 2, "cell": {"a": 7.23, "c": 6.254}, "sites": [["Ca", "4a", 0, 0.75, 0.125], ["Cr", "4b", 0, 0.25, 0.375], ["O", "16h", 0, 0.0702, 0.2154]], "relaxed_in": "r²SCAN", "starting_structure": "a measured one from the Crystallography Open Database"}, "ground_state": {"method": "r²SCAN", "program": "our DFT code", "energy_above_hull_meV_per_atom": 0, "magnetic_order": "none"}, "notes_on_the_results": {"notes": ["VASP then ran HSE06 on two of the defect's structures and on the perfect cell, with the atoms held. Those are the states that were stable in r²SCAN or might become so, and the hybrid hasn't tested any other charge. The valence-band top is the perfect cell's highest level, moved by r²SCAN's step from its k-point to the true top, and the gap of 3.7 eV is HSE06's by our DFT code.", "As the Fermi level rises through the gap, the defect's charge goes from +1 to 0. (+1/0) lies 1.95 eV above the valence-band top and 1.74 eV below the conduction-band bottom. No negative state was found to be stable in the gap.", "Counting from the valence-band top, the study from r²SCAN's energies, in the same gap, has (+1/0) at 2.32 eV.", "At a charge of +1, it has 1 Cr at 1.76 Å and 1 Ca at 2.42 Å, where O had 1 Cr at 1.64 Å and 1 Ca at 2.38 Å. At a charge of 0, with one unpaired electron and 87% of the atoms' spin on one Cr, it has 1 Cr at 1.82 Å and 2 Ca at 2.36 to 2.51 Å, where O had 1 Cr at 1.64 Å and 2 Ca at 2.38 to 2.49 Å.", "At a charge of +1, HSE06 leaves a force of 1.1 eV/Å, net of any in the perfect cell, on an atom, so that state might gain up to some tenths of an eV by relaxing.", "At a charge of −1 the extra electrons spread widely from each of the search's usual starting structures that settled in PBEsol, whose conduction band lies too low. So three distorted starting structures were relaxed again at a k-point where that band lies 0.29 eV higher. None gave a settled structure with those electrons localised in the gap. A DX centre isn't ruled out."], "on_the_method": {"known_error": "Twenty donors' levels were 0.13 eV from measured ones on average, but the eight deeper than 0.1 eV were 0.3 off and the worst 1.2."}}, "run_times": {"this_property": ["Our DFT code, r²SCAN single point (12 atoms, 4×4×4 k-mesh): 8 s on 4 vCPUs (Intel Xeon Platinum 8488C).", "Our DFT code, HSE06 single point (12 atoms, 4×4×4 k-mesh): 18 s on 16 vCPUs (Intel Xeon).", "Our DFT code, r²SCAN single point with band energies (12 atoms, 5×5×5 k-mesh, bands at 4 k-points): 8 s on 4 vCPUs (Intel Xeon).", "Our DFT code, r²SCAN DFPT Γ-point phonons, permittivity and Born charges with their ground state (12 atoms, 5×5×5 k-mesh, further k-points of its own for the field's response): 21 s on 16 vCPUs (AMD EPYC).", "pydefect, finite-size charge corrections, 19 runs: 2 s each on 4 vCPUs, summing to 38 s.", "Its runs, timed or not, include those on the perfect crystal, and the semilocal search for the defect's structures."]}}